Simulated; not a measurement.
{"formula": "Zr2AuAl2", "space_group": "P4/mbm", "property": "optical response and colour of a metal", "method": {"name": "r²SCAN", "program": "dft", "known_error": "In our tests on 21 metals, its reflectance near 633 nm missed the measured one by 4 percentage points in the median, but by 19 to 28 in copper, TiN and AuAl₂, and in an earlier test by 38 in VN."}, "notes": ["The spectrum is that of independent particles, without local fields or spin–orbit coupling. The free electrons' damping isn't calculated, but taken as 0.1 eV. The transitions between bands are smeared by 0.1 eV, and their lifetimes, which would smooth peaks and dips, are left out.", "A reflectance is a flat surface's at normal incidence, and the colour is that of its mirror reflection in daylight. They and ε are means over polarisations. The film is free-standing and has that mean ε, and the sunlight is AM1.5G. The sphere is far smaller than the wavelength, and a value for a range is a mean over photon energy.", "r²SCAN puts the filled d bands of Au too high, so any transitions from them begin too low, in a true metal by some tenths of an eV.", "The lowest plasmon is taken as the first energy at which ε₁ rises through zero with an ε₂ under 2, or under 5 if that zero is sharp. The strongest peak of energy loss can lie far higher. Over 8 eV ε₁ often grazes zero, so the plasmon can be many eV wide, and another zero could have counted. Its energy hasn't been tested against measurement."], "values": {"unscreened_plasma_energy_of_free_electrons_eV": 2.46, "least_unscreened_plasma_energy_over_polarisations_eV": 1.66, "polarisation_of_plasmon_and_onset": "along c", "lowest_plasmon_eV": 14.66, "interband_onset_eV": null, "reflectance_percent": {"450 nm": 52, "550 nm": 50, "633 nm": 51, "650 nm": 51}, "permittivity_at_633_nm": {"ε1": 8.0, "ε2": 24}, "interband_ε2": {"0.5 eV": 18, "0.75 eV": 32, "1 eV": 24, "1.25 eV": 21, "1.5 eV": 25, "2 eV": 23, "3 eV": 14, "5 eV": 11}, "colour_CIELAB": {"L*": 77, "a*": 1, "b*": -1, "C*": 2}, "sunlight_absorbed_by_an_opaque_piece_percent": 48, "daylight_through_a_10_nm_film_percent": 20, "width_of_hyperbolic_range_eV": 0.15, "absorption_of_a_small_sphere_in_water_um2_per_um3": {"400 to 700 nm": 12, "700 to 1350 nm": 4.3}, "mean_interband_ε2_from_800_to_2500_nm": 26}, "structure": {"cell": {"a": 6.592, "c": 4.322}, "sites": [["Zr", "4g", 0.1638, 0.6638, 0], ["Au", "2b", 0, 0, 0.5], ["Al", "4h", 0.3623, 0.8623, 0.5]], "relaxed_in": "r²SCAN", "starting_structure": "a calculated one from the Open Quantum Materials Database"}, "ground_state": {"method": "r²SCAN", "program": "dft", "energy_above_hull_meV_per_atom": 7, "magnetic_order": "none"}, "notes_on_the_results": {"notes": ["The free electrons' plasma energy is 2.46 eV (1.7 across c and 3.6 along c). The plasmon is given for light polarised along c, where the crystal conducts best. That polarisation's ε₁ first rises through zero at 0.57 eV, but with an ε₂ of 20 that is too damped to count as a plasmon. The lowest zero that is sharp, or has little loss, is the plasmon at 14.66 eV.", "Up to 8 eV, the mean ε₂ of the transitions between bands has local peaks of 33 at 0.7 eV and 25 at 1.5 eV. For light polarised along c, the ε₂ of the transitions between bands is already over 1 at 0.3 eV, the lowest energy that is looked at, so no onset is given. A clear window, in which it stays under 1 just above the plasmon, is looked for only where the plasmon lies under 5 eV.", "At 633 nm, by axis, ε is 9.4 + 28i across c and 5.2 + 15i along c. Depending on the polarisation, it reflects 55% across c and 44% along c, a contrast of 11 points.", "The absorption of a small sphere of it in water has no strong, clear peak between 0.5 and 5 eV, but rises to 40 μm² per μm³ by 5 eV. The sphere's plasmon needs ε₁ near −3.5 and a small ε₂.", "From 0.31 eV to 0.46 eV the crystal is hyperbolic: ε₁ is negative for one polarisation and positive for another, and in both larger in size than ε₂. The loss matters least at 0.37 eV, where ε is 31 + 17i across c and −55 + 30i along c. Its lower end is set by the positive ε₁, and just beyond it ε is 19 + 20i across c. Its upper end is set by the negative ε₁, and just beyond it ε is −20 + 20i along c."]}, "run_times": {"this_property": ["r²SCAN single point with independent-particle optics (10 atoms, 320 k-points, 75 empty bands): 22 min on 4 vCPUs (AMD EPYC)."]}}